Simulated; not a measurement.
{"formula": "Sr3Ni2Sn4", "space_group": "C2/m", "property": "electric field gradients and quadrupole couplings", "method": {"name": "r²SCAN", "program": "our DFT code", "known_error": "In our tests on 74 crystals, 83 quadrupole couplings of various elements lay typically 10% from the measured ones, and within 25% four times in five, though small ones can be far off."}, "notes": ["The gradients are for atoms at rest. Vzz is the tensor's principal value of largest size. A coupling is the size of eQVzz/h, for the isotope's tabulated quadrupole moment Q (Stone, IAEA, INDC(NDS)-0833, 2021). A site's number counts its element's sites in the structure's order.", "Spin–orbit coupling is left out, which can move the gradients at and beside Sn. In our tests it moved some heavy elements' by next to nothing, and Bi's in Bi₂Se₃ by over half.", "The gradient at Ni is less sure than the known error says. In our repeats of gradients over 0.3 × 10²¹ V/m² that passed our other checks, our DFT code's and VASP's sizes differed by over a quarter at 17 of 48 sites of Ni and 12 of 44 of Ir, against 4% of all others."], "caution": "Some of these results are doubtful; see the notes after them.", "structure": {"cell": {"a": 11.754, "b": 4.661, "c": 8.998, "beta": 104.87}, "sites": [["Sr", "2a", 0, 0, 0], ["Sr", "4i", 0.3912, 0, 0.3107], ["Ni", "4i", 0.3136, 0, 0.6464], ["Sn", "4i", 0.1245, 0, 0.4138], ["Sn", "4i", 0.2838, 0, 0.9145]], "relaxed_in": "r²SCAN", "starting_structure": "a calculated one from the Alexandria database"}, "values": {"sites": {"Sr1": {"Vzz_1e21_V_per_m2": 3.73, "asymmetry": 0.21, "isotope": "87Sr", "quadrupole_coupling_size_MHz": 27.5, "highest_NQR_line_MHz": 4.57}, "Sr2": {"Vzz_1e21_V_per_m2": -1.28, "asymmetry": 0.91, "isotope": "87Sr", "quadrupole_coupling_size_MHz": 9.42, "highest_NQR_line_MHz": 1.46}, "Ni": {"Vzz_1e21_V_per_m2": 1.76, "asymmetry": 0.03, "Vzz_axis": "towards a neighbouring Sn", "isotope": "61Ni", "quadrupole_coupling_size_MHz": 6.88, "highest_NQR_line_MHz": 3.44}, "Sn1": {"Vzz_1e21_V_per_m2": -16.4, "asymmetry": 0.69}, "Sn2": {"Vzz_1e21_V_per_m2": -16.1, "asymmetry": 0.69}}}, "ground_state": {"method": "r²SCAN", "program": "our DFT code", "energy_above_hull_meV_per_atom": 55, "magnetic_order": "none"}, "notes_on_the_results": {"notes": ["By Löwdin's projections, Ni's d orbitals hold 8.93 electrons, and dxy + dx²−y² − (dxz + dyz)/2 − dz² is 0.00, with z along the axis of Vzz. These counts move charge from anions to cations, so they compare only between sites with like neighbours, and to about 0.03 electron. A positive imbalance makes Vzz more positive, but uneven p orbitals, which aren't counted, often outweigh it.", "At Sr1, Sr2, Sn1 and Sn2, a coarser mesh of k-points may change the gradient by up to a quarter, or by 0.04 × 10²¹ V/m² where it is small.", "Where the asymmetry is near 1, Vzz's sign and axis say little."]}, "run_times": {"this_property": ["Our DFT code, r²SCAN single point with electric field gradients, 2 runs (9 atoms): 12 s (810 k-points) and 46 s (1,728 k-points) on 16 vCPUs (AMD EPYC).", "Our DFT code, r²SCAN single point (9 atoms, 450 k-points): 13 s on 16 vCPUs (AMD EPYC).", "Together these used 19 vCPU-minutes."]}}